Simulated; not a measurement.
{"formula": "Sb2Se3", "space_group": "R-3c", "property": "phonon spectrum", "method": {"name": "harmonic phonons by finite displacements in r²SCAN+rVV10", "program": "Our DFT code for the forces and phonopy 4.13 for the interpolation, with our own scripts for the force constants and sums", "known_error": "In our tests of r²SCAN, 11 of 136 crystals with a measured structure had an imaginary mode, and in 7 crystals whose lowest mode was at 20i to 73i cm⁻¹, VASP's lay within 9 cm⁻¹ of it."}, "notes": ["The force constants are from frozen waves at 4 distinct wavevectors, on a superlattice that is at least 14 Å across.", "The band gap in r²SCAN+rVV10 is too small for Born charges, so the LO–TO splitting is left out near Γ, and the top of each band of modes may be too low. So may the highest frequency, and any gap between the bands may be too wide or not be real.", "The zone's boundary is listed only where a wave doubles the cell.", "The dispersion's lines are in the reciprocal axes of the conventional cell, and run from Γ up to the wave that doubles the primitive cell. A point with * is interpolated, which is least sure for the lowest branches, and can make a real mode imaginary. Without the LO–TO splitting, its longitudinal modes may be too low at ζ = 0, and any interpolated point is less sure.", "A negative frequency is an imaginary one.", "Wavevectors q are in the reciprocal axes of the conventional cell.", "The values leave out spin–orbit coupling.", "The remaining notes are on the crystal's structure and ground state.", "The ground state's two gaps alone don't show whether spin–orbit coupling has inverted the bands."], "caution": "Some of these results are doubtful; see the notes after them.", "structure": {"cell": {"a": 7.324, "c": 19.223}, "sites": [["Sb", "12c", 0, 0, 0.1577], ["Se", "18e", 0.2922, 0, 0.25]], "relaxed_in": "r²SCAN+rVV10", "starting_structure": "a calculated one from the Alexandria database"}, "values": {"has_imaginary_modes": true, "most_imaginary_frequency_cm-1": -43, "most_imaginary_at": "q = (0, 1/2, 1)", "highest_frequency_cm-1": 204, "optical_frequencies_at_gamma_cm-1": [-30, -30, -6, -6, 22, 23, 61, 61, 71, 71, 81, 86, 88, 104, 104, 127, 127, 129, 129, 129, 145, 153, 153, 166, 166, 172, 194], "frequencies_at_zone_boundary_cm-1": {"q = (0, 1/2, 1)": [-43, -28, 17, 24, 26, 29, 38, 41, 43, 54, 61, 66, 73, 78, 78, 94, 108, 110, 111, 114, 119, 127, 142, 146, 154, 159, 169, 176, 182, 182], "q = (1/2, 0, 1/2)": [-13, -13, 23, 23, 37, 37, 63, 63, 71, 71, 87, 87, 94, 94, 96, 96, 111, 111, 129, 129, 133, 133, 140, 140, 158, 158, 169, 169, 184, 184], "q = (0, 0, 3/2)": [23, 23, 23, 23, 27, 27, 70, 70, 84, 84, 84, 84, 96, 96, 96, 96, 108, 108, 126, 126, 126, 126, 153, 153, 153, 153, 157, 157, 191, 191]}, "dispersion_cm-1": {"(ζ, 0, 0)": {"ζ = 0": [-30, -30, -6, -6, 0, 0, 0, 22, 23, 61, 61, 71, 71, 81, 86, 88, 104, 104, 127, 127, 129, 129, 129, 145, 153, 153, 166, 166, 172, 194], "ζ = 3/4*": [10, 12, 22, 24, 33, 36, 49, 67, 70, 75, 77, 79, 87, 92, 98, 100, 101, 102, 113, 118, 130, 132, 138, 142, 154, 155, 172, 173, 180, 191], "ζ = 3/2": [-43, -28, 17, 24, 26, 29, 38, 41, 43, 54, 61, 66, 73, 78, 78, 94, 108, 110, 111, 114, 119, 127, 142, 146, 154, 159, 169, 176, 182, 182]}, "(ζ, ζ, 0)": {"ζ = 0": [-30, -30, -6, -6, 0, 0, 0, 22, 23, 61, 61, 71, 71, 81, 86, 88, 104, 104, 127, 127, 129, 129, 129, 145, 153, 153, 166, 166, 172, 194], "ζ = 1/3*": [-23, 11, 22, 28, 30, 48, 50, 55, 63, 71, 71, 81, 84, 90, 91, 95, 101, 106, 118, 121, 122, 128, 135, 145, 151, 158, 164, 179, 180, 192], "ζ = 1/2": [-43, -28, 17, 24, 26, 29, 38, 41, 43, 54, 61, 66, 73, 78, 78, 94, 108, 110, 111, 114, 119, 127, 142, 146, 154, 159, 169, 176, 182, 182]}, "(0, 0, ζ)": {"ζ = 0": [-30, -30, -6, -6, 0, 0, 0, 22, 23, 61, 61, 71, 71, 81, 86, 88, 104, 104, 127, 127, 129, 129, 129, 145, 153, 153, 166, 166, 172, 194], "ζ = 3/4*": [-18, -18, 19, 24, 32, 32, 56, 56, 67, 67, 68, 81, 83, 83, 94, 105, 105, 116, 119, 119, 122, 131, 131, 145, 149, 149, 165, 165, 175, 203], "ζ = 3/2": [23, 23, 23, 23, 27, 27, 70, 70, 84, 84, 84, 84, 96, 96, 96, 96, 108, 108, 126, 126, 126, 126, 153, 153, 153, 153, 157, 157, 191, 191]}}, "density_of_states": {"bin_width_cm-1": 20, "percent_of_modes": [4, 12, 7, 12, 14, 12, 10, 10, 9, 5, 0], "percent_imaginary": 3.7}, "mean_frequency_cm-1": null, "zero_point_energy_meV_per_atom": null, "vibrational_entropy_J_per_K_mol_atoms": null, "isochoric_heat_capacity_J_per_K_mol_atoms": null}, "measured": ["Measured on Sb2Se3 (orthorhombic Pbnm, Pnma): highest zone-centre phonon 213.3 cm⁻¹ (single crystal, Raman spectroscopy).", "Measured on Sb2Se3 (Pnma): highest zone-centre phonon 213 cm⁻¹ (at 300 K, by Raman spectroscopy, on a single crystal)."], "ground_state": {"method": "r²SCAN+rVV10", "program": "our DFT code", "energy_above_hull_meV_per_atom": 115, "magnetic_order": "none"}, "notes_on_the_results": {"notes": ["With so small a gap the electrons are smeared by 0.15 eV, as a metal's are, which can put some of them across it.", "There are imaginary modes at 3 of the 4 wavevectors that were calculated. The lowest calculated mode is 43i cm⁻¹ at q = (0, 1/2, 1). It has 58% of its kinetic energy on Sb and 42% on Se. So the crystal would distort at 0 K, unless zero-point motion prevents it. Heat can make such a structure stable, which harmonic phonons can't show.", "The sums over the modes don't count as values, since they need every mode to be real. With every imaginary mode, which is 3.7% of all, taken as a real one of the same size, the sums over the zone give a mean frequency of 96 cm⁻¹, a zero-point energy of 17.9 meV per atom, and at 298 K an entropy of 49.7 and a heat capacity of 24.4 J/(K·mol of atoms).", "The remaining notes are on the crystal's structure and ground state.", "The crystal lies 115 meV per atom above another structure of this formula, a measured one (COD 1537807) in space group Pnma, whose strongest bonds, judged by their lengths, form chains.", "In r²SCAN+rVV10, a gap as narrow as this crystal's is often half the real one, or less."]}, "run_times": {"this_property": ["Our DFT code, r²SCAN+rVV10 single point (10 atoms, 6×6×6 k-mesh): 20 s on 4 vCPUs (AMD EPYC).", "Our DFT code, r²SCAN+rVV10 single point, 25 runs: from 19 s (10 atoms, 6×6×6 k-mesh) to 87 s (20 atoms, 108 k-points) on 16 vCPUs (AMD EPYC), summing to 21 min.", "phonopy, phonon spectrum and thermal properties from given force constants (10 atoms): 2 s on 4 vCPUs (AMD EPYC).", "phonopy, phonon density of states from given force constants (10 atoms): 1 s on 4 vCPUs (AMD EPYC).", "phonopy, phonon dispersion from given force constants (10 atoms): 2 s on 4 vCPUs (AMD EPYC).", "Together these used 5.7 vCPU-hours."]}}